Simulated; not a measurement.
{"formula": "Co3NiAlGe3", "space_group": "R3", "property": "plasma frequency and Fermi velocity", "method": {"name": "r²SCAN", "program": "The DFT code and BoltzTraP2 26.3.1", "known_error": "In our tests on 28 metals, its plasma frequencies missed the measured ones by 13% in the median and were mostly too high, most of all in the magnets Fe and FeSn, at 1.7 and 2.6 times the measured."}, "notes": ["BoltzTraP2 interpolated the bands from 1136 irreducible k-points. The sums over the Fermi surface are at 300 K, without spin–orbit coupling. The plasma frequency is Drude's, unscreened. All electrons are taken to have one mean free path λ, which isn't calculated. Correlations that make electrons heavier are left out.", "The remaining notes are on the crystal's structure and ground state.", "r²SCAN puts the magnetic metals Cr, Fe and Co too low in energy beside many of their compounds, so one that has been made can seem unstable, most of all where that element is among its competing phases."], "caution": "Some of these results are doubtful; see the notes after them.", "values": {"plasma_frequency_eV": 1.04, "rms_fermi_velocity_1e5_m_per_s": 1.92, "resistivity_times_mean_free_path_1e-16_ohm_m2": 90.7, "lowest_plasma_frequency_eV": 0.76, "highest_plasma_frequency_eV": 1.15, "resistivity_times_mean_free_path_along_best_axis_1e-16_ohm_m2": 75.2, "resistivity_times_mean_free_path_along_worst_axis_1e-16_ohm_m2": 155}, "structure": {"cell": {"a": 6.422, "c": 8.037}, "sites": [["Co", "9b", 0.0154, 0.2619, 0], ["Ni", "3a", 0, 0, 0.53], ["Al", "3a", 0, 0, 0.2245], ["Ge", "9b", 0.0952, 0.709, 0.4383]], "relaxed_in": "r²SCAN", "starting_structure": "a calculated one, made by putting other elements into a structure from the Materials Project or the Crystallography Open Database and relaxing it with the learned potential PET-OMat"}, "ground_state": {"method": "r²SCAN", "program": "dft", "energy_above_hull_meV_per_atom": 65, "magnetic_order": "none"}, "notes_on_the_results": {"notes": ["The plasma frequency is 1.15 eV in the ab plane and 0.76 along c, with a root mean square of 1.04. On their own k-mesh, these sums have 0.13 states per eV and atom at the Fermi level.", "The resistivity times λ is 75.2 × 10⁻¹⁶ Ω m² in the ab plane and 155 along c, with a harmonic mean of 90.7.", "In this method it has few carriers, whose number rests on a slight overlap of the bands, so these figures are only rough."]}, "run_times": {"this_property": ["r²SCAN single point with band energies (8 atoms, 432 k-points, bands at 148 k-points): 30 s on 4 vCPUs (AMD EPYC).", "r²SCAN single point with band energies, 4 runs (8 atoms, 432 k-points): from 11 s (bands at 320 k-points) to 25 s (bands at 1,136 k-points) on 16 vCPUs (AMD EPYC), summing to 62 s.", "BoltzTraP2, band interpolation and Boltzmann transport, 3 runs (8 atoms, 4 bands): from 3 s (148 irreducible k-points) to 7 s (1,136 irreducible k-points) on 4 vCPUs, summing to 14 s.", "Together these used 19 vCPU-minutes."]}}